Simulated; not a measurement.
{"formula": "V5Zn2", "space_group": "I4/mmm", "property": "relaxed structure and formation energy", "method": {"name": "r²SCAN", "program": "dft", "known_error": "On magnetic metals in our tests, it missed measured formation enthalpies by 0.08 eV per atom and volumes by 2% on average. Its competing phases and elements may have used any of our builds. Put on one zero, their energies agreed within 0.13 meV per atom in nine of ten, but about one magnetic run in fifty ended in another state."}, "notes": ["A learned potential took the relaxation's first steps, and DFT finished it. No distortion of lower symmetry was looked for, except any that an order of spins or orbitals brings, so the crystal may be unstable against one.", "The hull is built from a list of measured and predicted phases of these elements, in the same method. Most of those were relaxed by a learned potential and then loosely by DFT, which in a few left the potential's cell as it was.", "In our tests the cohesive energies of 22 transition metals missed by 0.4 eV per atom on average, and a compound carries its elements' errors in proportion.", "The states at the Fermi level are averaged over about 0.1 eV.", "A label such as V1 counts that element's sites, in the structure's order.", "The formation energy is relative to bcc V and hcp Zn.", "Our list of phases has no other structure of this formula, so none was compared.", "r²SCAN can give a metal moments that are too large, or that the real one lacks, and can choose the wrong order.", "r²SCAN's large moments on V made several metals' volumes over 5% too large in our tests."], "caution": "Some of these results are doubtful; see the notes after them.", "values": {"formation_energy_eV_per_atom": -0.027, "energy_above_hull_meV_per_atom": 27, "cohesive_energy_eV_per_atom": 3.78, "band_gap_eV": 0.0, "states_at_fermi_level_per_eV_per_atom": 0.59, "unenhanced_sommerfeld_coefficient_mJ_per_K2_per_mol_of_atoms": 1.4, "density_g_per_cm3": 6.55, "volume_Å3_per_atom": 13.95, "magnetic_order": "antiferromagnetic", "kind_of_order_is_decided_in_this_method": true, "net_moment_μB_per_formula_unit": 0.0, "dimensions_of_bonding": 3, "is_polar": false, "nearest_neighbours_Å": {"V–V": 2.55, "Zn–Zn": 2.62}, "neighbours": {"V1": "14 V (8 at 2.62, 2 at 2.87 and 4 at 3.04 Å)", "V2": "9 V (4 at 2.55, 1 at 2.87 and 4 at 3.04 Å) and 4 Zn at 2.72 Å", "V3": "13 V (8 at 2.55 to 2.62 and 5 at 2.99 to 3.04 Å) and 1 Zn at 3.03 Å", "Zn": "8 Zn (4 at 2.62 and 4 at 3.04 Å) and 5 V (4 at 2.72 and 1 at 3.03 Å)"}, "lowest_mixture_of_other_formulas": [{"formula": "V2Zn", "space_group": "Fmmm", "share_of_atoms": 0.857, "formation_energy_eV_per_atom": -0.064, "structure_is_from": "Alexandria"}, {"formula": "V", "share_of_atoms": 0.143}], "energy_above_that_mixture_meV_per_atom": 27}, "structure": {"cell": {"a": 3.04, "c": 21.13}, "sites": [["V", "2a", 0, 0, 0], ["V", "4e", 0, 0, 0.1356], ["V", "4e", 0, 0, 0.4292], ["Zn", "4e", 0, 0, 0.2856]], "relaxed_in": "r²SCAN", "before_relaxation": {"source": "a calculated one from the Alexandria database", "space_group": "I4/mmm", "cell": {"a": 3.057, "c": 20.763}, "sites": [["V", "2a", 0, 0, 0], ["V", "4e", 0, 0, 0.1332], ["V", "4e", 0, 0, 0.4274], ["Zn", "4e", 0, 0, 0.2868]]}}, "notes_on_the_results": {"notes": ["The relaxed crystal is itself among the listed phases, one from Alexandria.", "In its magnetic order, a distortion strains the crystal by up to 0.2%, which is averaged out in the structure that is given."]}, "run_times": {"relaxation_and_ground_state": ["The learned potential PET-OMat, first guess at the structure, which DFT may not use (7 atoms): 9 s on 4 vCPUs (Intel Xeon).", "r²SCAN single point, 3 runs (7 atoms, spin-polarised): from 23 s (400 k-points, light settings) to 29 s (324 k-points, light settings) on 4 vCPUs, summing to 80 s.", "r²SCAN relaxation, 3 runs (spin-polarised): from 12 s (7 atoms, 400 k-points, 5 steps) to 19 s (14 atoms, 243 k-points, 7 steps) on 16 vCPUs (AMD EPYC), summing to 50 s.", "r²SCAN single point, 21 runs: from 6 s (7 atoms, 324 k-points, light settings) to 26 s (7 atoms, 1,024 k-points, spin-polarised) on 4 vCPUs, summing to 4.3 min.", "r²SCAN single point, 15 runs (14 atoms, spin-polarised): from 6 s (196 k-points, light settings) to 17 s (200 k-points, light settings) on 16 vCPUs, summing to 2.5 min.", "r²SCAN single point with band energies (14 atoms, 480 k-points, bands at 194 k-points, spin-polarised): 29 s on 16 vCPUs (AMD EPYC).", "Together these used 85 vCPU-minutes."]}}